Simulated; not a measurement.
{"formula": "La2Cu2AsO2S", "space_group": "P4mm", "property": "plasma frequency and Fermi velocity", "method": {"name": "r²SCAN", "program": "The DFT code and BoltzTraP2 26.3.1", "known_error": "In our tests on 28 metals, its plasma frequencies missed the measured ones by 13% in the median and were mostly too high, most of all in the magnets Fe and FeSn, at 1.7 and 2.6 times the measured."}, "notes": ["BoltzTraP2 interpolated the bands from 360 irreducible k-points. The sums over the Fermi surface are at 300 K, without spin–orbit coupling. The plasma frequency is Drude's, unscreened. All electrons are taken to have one mean free path λ, which isn't calculated. Correlations that make electrons heavier are left out."], "structure": {"cell": {"a": 3.985, "c": 8.876}, "sites": [["La", "1a", 0, 0, 0], ["La", "1b", 0.5, 0.5, 0.2848], ["Cu", "2c", 0.5, 0, 0.6516], ["As", "1a", 0, 0, 0.4945], ["O", "2c", 0.5, 0, 0.142], ["S", "1b", 0.5, 0.5, 0.813]], "relaxed_in": "r²SCAN", "starting_structure": "a calculated one from the Open Quantum Materials Database"}, "values": {"plasma_frequency_eV": 2.53, "rms_fermi_velocity_1e5_m_per_s": 4.71, "resistivity_times_mean_free_path_1e-16_ohm_m2": 36.6, "lowest_plasma_frequency_eV": 0.31, "highest_plasma_frequency_eV": 3.09, "resistivity_times_mean_free_path_along_best_axis_1e-16_ohm_m2": 24.6, "resistivity_times_mean_free_path_along_worst_axis_1e-16_ohm_m2": null}, "ground_state": {"method": "r²SCAN", "program": "dft", "energy_above_hull_meV_per_atom": 77, "magnetic_order": "none"}, "notes_on_the_results": {"notes": ["The plasma frequency is 3.09 eV in the ab plane and 0.31 along c, with a root mean square of 2.53. On their own k-mesh, these sums have 0.19 states per eV and atom at the Fermi level.", "The resistivity times λ is 24.6 × 10⁻¹⁶ Ω m² in the ab plane and 1900 along c, with a harmonic mean of 36.6. A product of over 999 isn't given as a value, since it is only rough, and the k-mesh's noise can make it far too low."]}, "run_times": {"this_property": ["r²SCAN single point with band energies, 2 runs (8 atoms, 294 k-points): 16 s (bands at 65 k-points) and 23 s (bands at 147 k-points) on 4 vCPUs (AMD EPYC).", "r²SCAN single point with band energies, 3 runs (8 atoms, 294 k-points): from 15 s (bands at 360 k-points) to 27 s (bands at 320 k-points) on 16 vCPUs, summing to 59 s.", "BoltzTraP2, band interpolation and Boltzmann transport, 3 runs (8 atoms, 3 bands): from 2 s (65 irreducible k-points) to 3 s (360 irreducible k-points) on 4 vCPUs (Intel Xeon), summing to 8 s.", "Together these used 19 vCPU-minutes."]}}